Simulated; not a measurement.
{"formula": "Ag3SbSe2S2", "space_group": "C2", "property": "point defect", "of": {"defect": "N on S's site"}, "method": {"name": "HSE06 supercell at one k-point, with the atoms held where r²SCAN+rVV10 left them after a search in PBEsol, and corrected for its size", "program": "VASP 6.6.1, with our DFT code for the band gap and the permittivities, our DFT code for the step to the valence-band top, and pydefect 0.10.1 for the correction", "known_error": "Only two deep acceptors' levels were checked, which were 0.06 and 0.13 eV deeper than measured. Any check of this hybrid's levels against measurement, here or in the notes, used r²SCAN's step from the supercell's highest filled level to the valence-band top. None was repeated with the hybrid's own step, which is used here. That step is calculated in our DFT code, and is taken to be the same in VASP."}, "notes": ["Charges from +1 to −1 were calculated, in a supercell of 48 atoms whose images lie 10.7 Å apart. There, at one mean-value k-point, away from Γ, VASP relaxed ten defect structures with PBEsol, and then, with r²SCAN+rVV10, the best at each charge that the defect held. A relaxation stops, often at its first step in the second functional, once it is predicted to gain under 4 meV more in the first or 8 meV in the second, and that gain is counted. One that runs out of steps may have up to 50 meV left. The size correction (after Kumagai and Oba) uses a static permittivity of 10.7 to 14.6 by axis.", "Only the nearest neighbours are listed, so longer bonds may be left out.", "The remaining notes are on the crystal's structure and ground state.", "r²SCAN+rVV10 puts Cu's and Ag's filled d levels too high, so such a compound's gap is typically 0.6 to 1.1 eV too narrow, and can close."], "caution": "Some of these results are doubtful; see the notes after them.", "values": {"host_band_gap_eV": 1.08, "stable_charges": [1, -1], "further_charges_may_be_stable": true, "transition_levels": [{"charges": "+1/-1", "above_valence_band_eV": null, "below_conduction_band_eV": null}]}, "structure": {"cell": {"a": 12.639, "b": 5.698, "c": 6.149, "beta": 118.61}, "sites": [["Ag", "2a", 0, 0, 0], ["Ag", "4c", 0.2191, 0.3434, 0.2694], ["Sb", "2b", 0, 0.4438, 0.5], ["Se", "4c", 0.1435, 0.169, 0.8354], ["S", "4c", 0.1099, 0.6717, 0.3511]], "relaxed_in": "r²SCAN+rVV10", "starting_structure": "a calculated one from the Open Quantum Materials Database"}, "ground_state": {"method": "r²SCAN+rVV10", "program": "our DFT code", "energy_above_hull_meV_per_atom": 42, "magnetic_order": "none"}, "notes_on_the_results": {"notes": ["VASP then ran HSE06 on three of the defect's structures and on the perfect cell, with the atoms held. Those are the states that were stable in r²SCAN or might become so, and the hybrid hasn't tested any other charge. The valence-band top is the perfect cell's highest level, moved by HSE06's own step from its k-point to the true top, and the gap of 1.1 eV is HSE06's by our DFT code. These values leave out spin–orbit coupling, which hardly changes the ground state's gap. The step from the perfect cell's highest filled level to the valence-band top is 0.35 eV, by two HSE06 runs in our DFT code on r²SCAN+rVV10's structures: the perfect supercell at its one k-point, and the crystal's own cell on a k-mesh. Having only one k-point shifts that level, usually downwards through the exact exchange, and counting the step from it cancels that error.", "As the Fermi level rises through the gap, the defect's charge goes from +1 to −1. A charge between +1 and −1 may be stable too.", "At a charge of −1, it has 1 Sb at 1.95 Å and 3 Ag at 2.20 to 2.29 Å, where S had 1 Sb at 2.38 Å and 3 Ag at 2.50 to 2.69 Å. At a charge of +1, it has 1 S at 1.60 Å, 1 Sb at 2.16 Å and 1 Ag at 2.29 Å, where S had 1 Sb at 2.38 Å and 3 Ag at 2.50 to 2.69 Å (of which 2 Ag are now 3.34 to 3.90 Å away), and lies 0.7 Å off the site, and one S atom has moved 1.9 Å towards the defect's site.", "At a charge of +1, HSE06 leaves a force of 0.8 eV/Å, net of any in the perfect cell, on an atom, so that state might gain up to some tenths of an eV by relaxing.", "With two or more holes, this defect may have a lower structure than the search found, since the atoms around it can then bond or move in more ways than were tried. So the values that this is likeliest to change aren't given, and the others are for the structures that were found.", "The remaining notes are on the crystal's structure and ground state.", "The crystal's relaxation moved far from the starting structure."]}, "run_times": {"this_property": ["Our DFT code, r²SCAN single point, 2 runs (8 atoms): 22 s (200 k-points) and 46 s (48 k-points) on 4 vCPUs.", "Our DFT code, r²SCAN single point with band energies (8 atoms, 120 k-points, bands at 172 k-points): 19 s on 16 vCPUs (AMD EPYC).", "Our DFT code, r²SCAN single point with band energies (8 atoms, 120 k-points, bands at 5 k-points): 25 s on 4 vCPUs (AMD EPYC).", "Our DFT code, HSE06 single point with band energies (8 atoms, 75 k-points, bands at 2 k-points): 96 s on 16 vCPUs (AMD EPYC).", "Our DFT code, r²SCAN single point with band energies (8 atoms, 5×5×5 k-mesh, bands at 4 k-points): 16 s on 4 vCPUs (AMD EPYC).", "Our DFT code, r²SCAN DFPT Γ-point phonons, permittivity and Born charges with their ground state (8 atoms, 200 k-points, further k-points of its own for the field's response): 2.3 min on 16 vCPUs (AMD EPYC).", "pydefect, finite-size charge corrections, 11 runs: 2 to 4 s each on 4 vCPUs (AMD EPYC), summing to 31 s.", "Our DFT code, HSE06 single point of the perfect supercell for the step to the valence-band top (48 atoms, 1 k-point): 20 s on 16 vCPUs (Intel Xeon).", "Our DFT code, HSE06 single point with band edges for the step to the valence-band top (8 atoms, 125 k-points): 15 s on 16 vCPUs (Intel Xeon).", "Its runs, timed or not, include those on the perfect crystal, and the semilocal search for the defect's structures."]}}